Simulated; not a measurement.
{"formula": "Fr2SrNb2O7", "space_group": "C2/m", "property": "electric field gradients and quadrupole couplings", "method": {"name": "r²SCAN", "program": "dft", "known_error": "In our tests on 74 crystals, 83 quadrupole couplings of various elements lay typically 10% from the measured ones, and within 25% four times in five, though small ones can be far off."}, "notes": ["The gradients are for atoms at rest. Vzz is the tensor's principal value of largest size. A coupling is the size of eQVzz/h, for the isotope's tabulated quadrupole moment Q (Stone, IAEA, INDC(NDS)-0833, 2021). A site's number counts its element's sites in the structure's order.", "We haven't compared a gradient at Fr with measurement, so the known error doesn't cover it.", "The values leave out spin–orbit coupling.", "The remaining notes are on the crystal's structure and ground state.", "Nearly all the compounds of Fr from which the hull is built are copies of like elements' compounds, so a missing competing phase is likelier than usual.", "The gap in r²SCAN is typically 20 to 30% too narrow, by our tests."], "values": {"sites": {"Fr": {"Vzz_1e21_V_per_m2": 24.1, "asymmetry": 0.01}, "Sr": {"Vzz_1e21_V_per_m2": 0.62, "asymmetry": 0.44, "isotope": "87Sr", "quadrupole_coupling_size_MHz": 4.59, "highest_NQR_line_MHz": 0.754}, "Nb": {"Vzz_1e21_V_per_m2": -12.0, "asymmetry": 0.07, "Vzz_axis": "towards a neighbouring O", "isotope": "93Nb", "quadrupole_coupling_size_MHz": 92.6, "highest_NQR_line_MHz": 15.4}, "O1": {"Vzz_1e21_V_per_m2": 0.95, "asymmetry": 0.36, "isotope": "17O", "quadrupole_coupling_size_MHz": 0.587, "highest_NQR_line_MHz": 0.172}, "O2": {"Vzz_1e21_V_per_m2": -2.4, "asymmetry": 0.09, "isotope": "17O", "quadrupole_coupling_size_MHz": 1.49, "highest_NQR_line_MHz": 0.446}, "O3": {"Vzz_1e21_V_per_m2": -2.62, "asymmetry": 0.72, "isotope": "17O", "quadrupole_coupling_size_MHz": 1.62, "highest_NQR_line_MHz": 0.45}}}, "structure": {"cell": {"a": 5.723, "b": 5.717, "c": 12.845, "beta": 102.62}, "sites": [["Fr", "4i", 0.189, 0, 0.3745], ["Sr", "2a", 0, 0, 0], ["Nb", "4i", 0.4037, 0, 0.8347], ["O", "2b", 0, 0.5, 0], ["O", "4i", 0.3467, 0, 0.6876], ["O", "8j", 0.1785, 0.2502, 0.849]], "relaxed_in": "r²SCAN", "starting_structure": "a guess, made by putting other elements into another crystal's structure, with its cell estimated from like compounds, by learned potentials and a fit to DFT's volumes"}, "ground_state": {"method": "r²SCAN", "program": "dft", "energy_above_hull_meV_per_atom": 9, "magnetic_order": "none"}, "notes_on_the_results": {"notes": ["By Löwdin's projections, Nb's d orbitals hold 3.09 electrons, and dxy + dx²−y² − (dxz + dyz)/2 − dz² is −0.14, with z along the axis of Vzz. These counts move charge from anions to cations, so they compare only between sites with like neighbours, and to about 0.03 electron. A positive imbalance makes Vzz more positive, but uneven p orbitals, which aren't counted, often outweigh it."]}, "run_times": {"this_property": ["r²SCAN single point with electric field gradients (12 atoms, 192 k-points): 47 s on 4 vCPUs (Intel Xeon).", "r²SCAN single point (12 atoms, 192 k-points): 55 s on 4 vCPUs (Intel Xeon).", "Together these used 6.8 vCPU-minutes."]}}